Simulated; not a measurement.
{"formula": "Cs2KMnF6", "space_group": "I4/mmm", "property": "the elastic constants, and the bulk, shear and Young's moduli, in a hybrid", "method": {"name": "small strains in a hybrid, starting from the crystal as relaxed in r²SCANh", "program": "dft", "run_in": "r²SCANh", "as_run": ["The DFT code strained the relaxed crystal in r²SCANh. Its stresses aren't corrected for its coarse k-mesh, since we make no such correction for a magnetic insulator."], "by_quantity": ["elastic constant C₁₁, elastic constant C₁₂, elastic constant C₁₃, elastic constant C₃₃, elastic constant C₄₄, elastic constant C₆₆: r²SCANh; in the listed cell's axes, as a mean over any domains of the calculated I4/mmm structure"], "in_general": "The crystal is strained slightly along each independent direction, in the hybrid that relaxed it and its own magnetic order. Each cell's atoms are relaxed on a coarse k-mesh, and r²SCAN's change of stress on a fine one corrects for that, except in a magnetic or correlated insulator, or where a strain nearly closes r²SCAN's gap. The moduli are Hill's means at 0 K. The DFT code relaxes the crystal and each strained cell's atoms, and gives the stresses. Our own scripts combine them and fit the constants."}, "notes": ["The DFT code strained the relaxed crystal in r²SCANh. Its stresses aren't corrected for its coarse k-mesh, since we make no such correction for a magnetic insulator."], "values": {"bulk_modulus_in_GPa": 39, "shear_modulus_in_GPa": 19, "Young's_modulus_in_GPa": 49}, "structure": {"cell": {"a": 6.283, "c": 9.318}, "sites": [["Cs", "4d", 0, 0.5, 0.25], ["K", "2a", 0, 0, 0], ["Mn", "2b", 0, 0, 0.5], ["F", "4e", 0, 0, 0.2748], ["F", "8h", 0.2901, 0.2901, 0]], "relaxed_in": "r²SCANh", "starting_structure": "a calculated one from the Materials Project"}, "notes_on_the_results": {"notes": ["Elastic constants in GPa (atoms relaxed under strains of about 1%, x along a and y in the plane of a and b): C₁₁ = 63.8, C₁₂ = 34.0, C₁₃ = 20.7, C₃₃ = 74.2, C₄₄ = 15.7, C₆₆ = 23.8.", "A polycrystal, by Hill's mean: bulk modulus 39.2 GPa, shear modulus 18.9 GPa, Young's modulus 48.8 GPa, Poisson's ratio 0.29."]}, "run_times": {"this_calculation": ["r²SCANh relaxation in a fixed cell for the elastic constants, 5 runs (20 atoms, 18 k-points, spin-polarised): from 33 s (2 steps) to 60 s (5 steps) on 16 vCPUs, summing to 3.9 min."]}}